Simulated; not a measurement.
{"formula": "FeAsO4", "space_group": "P6_422", "property": "refractive index and optical absorption", "method": {"name": "r²SCAN+U by independent particles, moved to HSE06's gap, without excitons, local fields, phonons or spin–orbit coupling", "program": "dft", "known_error": "We have no test on magnets, and in our tests on 54 other crystals with direct gaps over 1.2 eV, it missed the refractive index measured below the gap by 3% on average."}, "notes": ["In a magnet one shift for all transitions is crude, and those within an ion's own shell, which colour many such crystals, are missing.", "The onsets share the error of HSE06's gap. In our tests on 44 magnetic insulators of 3d metals, HSE06 missed the measured gap, mostly an edge of absorption, by 0.7 eV on average, and was usually too wide.", "The remaining notes are on the crystal's structure and ground state.", "A non-collinear magnetic order, of which none was calculated, may be lower.", "In our tests on oxides, the gap in r²SCAN with a U missed measured ones by 0.5 eV on average, and was about as often too wide as too narrow.", "r²SCAN+U can choose the wrong magnetic order, or give one to a crystal that really has none."], "caution": "The crystal's structure or ground state is in some doubt; see the notes after the results.", "values": {"refractive_index_at_long_wavelengths": 1.66, "electronic_permittivity": 2.76, "refractive_index_at_589_nm": 1.7, "refractive_index_at_589_nm_by_polarisation": {"across c": 1.7, "along c": 1.71}, "birefringence_at_long_wavelengths": 0.006, "birefringence_at_589_nm": 0.008, "abbe_number": 23, "onset_of_direct_absorption_at_1_per_μm_eV": 4.55, "onset_above_band_gap_eV": 0.04, "onset_of_direct_absorption_at_10_per_μm_eV": 4.71, "direct_absorption_at_589_nm_per_μm": 0, "efficiency_of_an_ideal_solar_cell_0.5_μm_thick_by_direct_absorption_percent": 0.0}, "structure": {"cell": {"a": 5.538, "c": 12.13}, "sites": [["Fe", "3c", 0.5, 0, 0], ["As", "3d", 0.5, 0, 0.5], ["O", "12k", 0.1925, 0.4131, 0.7543]], "relaxed_in": "r²SCAN+U (U = 2.5 eV on Fe)", "starting_structure": "a calculated one from the Open Quantum Materials Database"}, "ground_state": {"method": "r²SCAN+U", "program": "dft", "energy_above_hull_meV_per_atom": 71, "magnetic_order": "antiferromagnetic"}, "notes_on_the_results": {"notes": ["Every transition is moved up by 1.17 eV, which makes the least direct gap 4.51 eV, as in HSE06. That is also its band gap.", "The transition across r²SCAN+U's least direct gap is weak: its Kane energy 2|p|²/m is 0.20 eV, as a mean over polarisations (0.30 across c and 0.00 along c). That is summed over the 3 transitions within about 0.03 eV of the lowest. The first transition at that point whose mean Kane energy is 1 eV or more lies 1.02 eV higher.", "The polarisations' onsets lie close together: their spread, from where one reaches 1 per μm to where all do, is 0.06 eV.", "Up to 12 eV, the mean ε₂, smoothed by 0.1 eV, has peaks of 3.0 at 5.4 eV, 1.3 at 8.1 eV, 1.8 at 10.0 eV and 2.0 at 11.5 eV.", "The remaining notes are on the crystal's structure and ground state.", "The crystal lies 71 meV per atom above another structure of this formula, one from our own calculations in space group Pbcn.", "Another structure of this formula, a measured one (COD 1544550) in space group P2_1/c, lies 68 meV per atom below the crystal."]}, "run_times": {"this_property": ["HSE06 single point with band energies (36 atoms, 16 k-points, bands at 6 k-points, spin-polarised): 2.2 min on 32 vCPUs (Intel Xeon).", "r²SCAN+U single point with independent-particle optics (36 atoms, 98 k-points, 322 bands, k·p interpolation between the k-points, spin-polarised): 2.9 min on 16 vCPUs (AMD EPYC).", "r²SCAN+U single point with independent-particle optics (36 atoms, 98 k-points, 1 k-point for the optics, 92 empty bands, spin-polarised): 1.8 min on 16 vCPUs (Intel Xeon).", "Together these used 2.4 vCPU-hours."]}}